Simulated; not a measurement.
{"material": "amorphous Si₆₀C₄₀ at 2.468 g/cm³", "nominal_atomic_percent": {"C": 40.0, "Si": 60.0}, "how_its_cells_were_made": "Learned potentials (NEPs) cooled 6 melts of about 100 atoms (starting temperature 3200 to 3700 K) at 7.2 to 130 K/ps, at the stated density. Of several coolings of each, the amorphous one of lowest energy was annealed by the learned potential PET-MAD. The amorphous ones were 6 from the NEP fitted to PBEsol. VASP, in r²SCAN+rVV10 without spin, then relaxed each glass's atoms at 0 K. Springs hindered gas molecules from forming while it was hot. The density is an input. So fast a quench leaves far more dangling bonds than a real film has, and the composition may really crystallise or unmix.", "cell": "Number 3 of 5. One cell's values scatter about the glass's.", "atoms_in_the_cell": {"C": 40, "Si": 60}, "structure": {"method": "A learned potential's quench, last relaxed in r²SCAN+rVV10 by our DFT code.", "cubic_cell_side_angstrom": 11.337, "positions_angstrom": {"C": [[0.22, 6.19, 5.28], [0.67, 0.42, 5.84], [10.65, 5.04, 9.63], [0.37, 10.95, 2.71], [0.54, 7.44, 8.07], [1.91, 9.05, 6.05], [9.26, 8.89, 9.15], [0.75, 10.29, 8.85], [7.71, 8.25, 5.39], [9.09, 10.92, 4.36], [3.53, 0.61, 6.36], [6.11, 0.28, 4.66], [5.22, 2.94, 4.67], [3.11, 10.47, 3.8], [7.2, 3.94, 0.42], [0.89, 2.04, 9.65], [2.04, 3.65, 5.69], [8.66, 4.53, 5.02], [7.73, 6.42, 10.13], [0.22, 2.32, 1.34], [4.9, 9.04, 5.65], [7.32, 10.58, 7.19], [1.89, 4.64, 8.74], [7.95, 2.24, 3.12], [2.31, 1.91, 3.54], [10.73, 2.24, 4.34], [5.38, 9.66, 2.37], [4.04, 9.62, 8.39], [10.39, 11.18, 11.05], [10.16, 9.42, 6.66], [6.17, 6.06, 5.52], [3.4, 6.49, 6.94], [8.22, 3.48, 8.75], [8.23, 1.95, 6.19], [2.95, 5.17, 3.62], [9.59, 0.68, 8.58], [5.63, 1.62, 7.67], [9.11, 6.28, 7.41], [6.42, 7.84, 7.97], [10.78, 3.39, 7.16]], "Si": [[4.99, 10.18, 4.16], [6.6, 5.55, 11.19], [10.05, 5.11, 6.23], [8.86, 5.33, 9.06], [1.29, 4.9, 4.39], [0.7, 6.0, 8.96], [5.95, 11.18, 8.4], [6.42, 11.09, 1.6], [0.38, 8.93, 2.66], [10.14, 7.88, 7.79], [3.56, 9.92, 6.64], [7.74, 0.25, 5.62], [2.34, 4.85, 10.6], [4.56, 7.05, 5.55], [8.57, 0.46, 2.64], [8.19, 3.78, 1.97], [0.04, 5.53, 0.02], [11.23, 0.52, 9.48], [9.05, 10.33, 7.9], [10.75, 9.46, 10.2], [6.52, 9.08, 6.54], [3.63, 10.04, 1.73], [1.61, 7.28, 6.63], [2.33, 0.6, 4.99], [2.7, 1.26, 9.78], [8.94, 2.75, 4.64], [0.64, 2.87, 3.12], [5.52, 7.73, 2.39], [3.79, 2.04, 7.83], [2.93, 4.45, 7.22], [0.49, 7.98, 0.44], [2.58, 10.18, 9.52], [7.54, 8.16, 9.54], [10.19, 3.52, 0.75], [6.96, 2.92, 7.42], [9.32, 9.09, 5.03], [3.38, 3.41, 4.26], [10.51, 7.29, 3.99], [6.17, 1.71, 3.38], [2.79, 8.54, 0.04], [8.28, 2.95, 10.6], [0.55, 10.14, 6.88], [2.2, 0.32, 2.51], [1.6, 2.57, 11.34], [10.68, 0.52, 1.41], [9.33, 2.29, 7.67], [2.18, 8.85, 4.16], [6.54, 4.26, 5.53], [0.33, 3.6, 8.79], [8.71, 5.62, 3.46], [7.03, 7.06, 4.12], [4.54, 7.66, 8.42], [10.83, 0.35, 4.35], [0.48, 2.43, 5.92], [3.53, 6.88, 3.45], [6.83, 10.48, 10.55], [5.15, 1.35, 5.82], [8.75, 0.56, 10.34], [7.45, 6.84, 6.71], [4.19, 6.58, 10.66]]}}, "density": {"method": "It's an input.", "g_per_cm3": 2.47}, "pressure": {"method": "The static pressure at that density, in r²SCAN+rVV10 by our DFT code.", "known_error": "It was within 1.5 GPa of VASP's in 19 films. It depends on the quench, and isn't a prediction of a deposited film's stress.", "gpa": -6.9}, "thermal_conductivity": {"method": "Calculated by the harmonic theory of Allen and Feldman, in r²SCAN+rVV10 without spin, by our plane-wave PAW DFT code. That relaxed the cell's atoms again at its volume, to 0.003 eV/Å, and found its force constants by perturbation theory, at 500 eV and the k-point (¼, ¼, ¼). They were interpolated to 4×4×4 wavevectors. The long-ranged forces of the Born charges are left out in this cell, where the filled and empty levels at that k-point, which may be a defect's, lie within 0.5 eV, and the levels there are smeared by 0.05 eV. A mode's diffusivity sums its couplings to the others by the heat flux, and we gave that sum's delta function a Gaussian's standard deviation of 1.4 meV, which is four spacings of the lower half of the modes. The modes have Bose–Einstein statistics, and the structure is frozen at every temperature. Anharmonicity, the long free paths of sound waves, any electrons' heat and a film's interfaces are left out.", "known_error": "It failed its check, and can read far too low. For 17 films of silicon nitride, silicon and carbon at room temperature, it gave a median 0.7 of the measured value, and 0.4 to 1.0 for eight in ten. It told them apart no better than one constant does. Hydrogenated silicon came out at a third of the measured value, and a bulk diamond-like carbon at under a tenth. Three carbon films read 0.8 to 1.5 at room temperature, and 0.4 to 0.9 at 100 K.", "cautions": ["Some of these results are doubtful; see the notes after them."], "at_300_k_w_per_m_k": 0.913, "along_x_y_and_z_at_300_k_w_per_m_k": [0.909, 1.14, 0.687], "by_temperature_w_per_m_k": {"100 K": 0.421, "150 K": 0.63, "200 K": 0.766, "250 K": 0.854, "300 K": 0.913, "400 K": 0.982, "500 K": 1.02, "600 K": 1.04}, "notes_on_the_results": {"cautions": ["In this cell, halving or doubling the Gaussian changes the value at 100 K by 16%."]}}, "notes_on_the_results": {"remarks": ["One melt gave no relaxation. The relaxation stalled.", "The cells that count have small voids, as 2% of their volume lies over 2.5 Å from any atom."]}, "run_times": ["r²SCAN+rVV10 relaxation, perturbation theory and Allen–Feldman sums in our DFT code (100 atoms): 349 s on 16 vCPUs (AMD EPYC)."]}